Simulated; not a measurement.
{"formula": "VAl3", "space_group": "I4/mmm", "property": "relaxed structure and ground state", "method": {"name": "PBE+D3", "program": "dft", "in_general": "The crystal is relaxed with density functional theory in a plane-wave PAW code, using PBE+D3, with spin. That is PBE, a GGA functional, with the D3(BJ) correction for dispersion forces. DFT starts from a learned potential's guess (PET-MAD or PET-OMat) where that lies near the starting structure, and from the starting structure too where the guess goes far. A few collinear magnetic orders are tried wherever a moment survives, and the relaxation keeps the starting symmetry unless such an order lowers it. All this is at 0 K, for perfectly ordered crystals, without zero-point energy, spin–orbit coupling or a Hubbard U."}, "structure": {"cell": {"a": 3.718, "c": 8.195}, "sites": [["V", "2a", 0, 0, 0], ["Al", "2b", 0, 0, 0.5], ["Al", "4d", 0, 0.5, 0.25]], "relaxed_in": "PBE+D3", "starting_structure": "a calculated one from the Materials Project", "before_relaxation": {"space_group": "I4/mmm", "cell": {"a": 3.741, "c": 8.238}, "sites": [["V", "2a", 0, 0, 0], ["Al", "2b", 0, 0, 0.5], ["Al", "4d", 0, 0.5, 0.25]]}}, "values": {"volume_Å3_per_atom": 14.16, "density_g_per_cm3": 3.87, "formation_energy_eV_per_atom": -0.295, "band_gap_eV": 0.0, "magnetic_order": "none"}, "notes_on_the_results": {"notes": ["Relaxed VAl₃: space group I4/mmm, 4 atoms in the primitive cell, 14.16 Å³ per atom, 3.87 g/cm³", "Neighbours: V has 12 Al (4 at 2.63 and 8 at 2.77 Å) [cuboctahedron]. Al1 has 4 V at 2.63 Å and 8 Al at 2.77 Å [cuboctahedron]. Al2 has 8 Al (4 at 2.63 and 4 at 2.77 Å) and 4 V at 2.77 Å [cuboctahedron]. The shortest V–V distance is 3.72 Å.", "Formation energy: −0.295 eV per atom, from bcc V (space group Im-3m) and fcc Al (space group Fm-3m).", "Magnetism: no moments. No lower state came from starting with parallel or opposed spins.", "Band gap (PBE+D3): none, as the valence and conduction bands overlap, by at least 0.17 eV. The density of states at the Fermi level, averaged over about 0.1 eV, is 0.21 per eV per atom."]}, "run_times": {"this_calculation": ["PBE+D3 single point, 8 runs: from 3 s (4 atoms, 147 k-points, spin-polarised) to 4 s (8 atoms, 300 k-points, spin-polarised, light settings) on 4 vCPUs (AMD EPYC), summing to 26 s.", "PBE+D3 relaxation, 2 runs (4 atoms): 4 s (600 k-points, 5 steps) and 8 s (3,888 k-points, 4 steps) on 4 vCPUs (AMD EPYC).", "PBE+D3 single point with band energies, 4 runs (4 atoms, 864 k-points): from 3 s (bands at 28 k-points) to 6 s (bands at 1,223 k-points) on 4 vCPUs (AMD EPYC), summing to 16 s.", "s-dftd3, D3 dispersion energies at several volumes (4 atoms): 1 s on 4 vCPUs (AMD EPYC).", "Together these used 3.7 vCPU-minutes."]}}